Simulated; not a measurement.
{"formula": "Cu2HgGeS4", "space_group": "I-42m", "property": "spin–orbit splittings at the band edges", "method": {"name": "r²SCAN with spin–orbit coupling", "program": "dft", "known_error": "In our tests on 11 semiconductors with no atom heavier than tellurium, r²SCAN's split-off energies were typically 5% under the measured ones (in Carrier and Wei, arXiv:cond-mat/0403409), while its gaps are usually too narrow, and its spin splittings have had only one test against measurement (Sakano et al., arXiv:1205.3005)."}, "notes": ["The bands, and so the gap, were made self-consistent with spin–orbit coupling, with no atom moved.", "The remaining notes are on the crystal's structure and ground state.", "The ground state's two gaps alone don't show whether spin–orbit coupling has inverted the bands.", "r²SCAN puts Cu's and Ag's filled d levels too high, so such a compound's gap is typically 0.6 to 1.1 eV too narrow, and can close."], "caution": "Some of these results are doubtful; see the notes after them.", "structure": {"cell": {"a": 5.507, "c": 10.494}, "sites": [["Cu", "4d", 0, 0.5, 0.25], ["Hg", "2a", 0, 0, 0], ["Ge", "2b", 0, 0, 0.5], ["S", "8i", 0.2251, 0.2251, 0.365]], "relaxed_in": "r²SCAN", "starting_structure": "a measured one from the Crystallography Open Database"}, "values": {"r²SCAN_gap_without_the_coupling_eV": 0.31, "r²SCAN_gap_with_the_coupling_eV": 0.28, "valence_top_at": "Γ", "conduction_bottom_at": "Γ", "valence_split_off_energy_eV": 0.066, "valence_spin_splitting_meV": 3, "valence_spin_splitting_coefficient_α_eV_Å": 0.16, "conduction_spin_splitting_meV": 0, "conduction_spin_splitting_coefficient_α_eV_Å": 0.09}, "measured": ["Measured on Cu2HgGeS4 (high-temperature orthorhombic, Pmn21): band gap 1.6 eV."], "ground_state": {"method": "r²SCAN", "program": "dft", "energy_above_hull_meV_per_atom": 0, "magnetic_order": "none"}, "notes_on_the_results": {"notes": ["r²SCAN's gap with the coupling, 0.28 eV, is well under HSE06's with spin–orbit coupling, 1.08, which can make the spin splittings many times too large.", "Without the coupling, the valence edge at Γ has three levels within 34 meV. With it, the second pair of levels there lies 65 meV lower than the first, and the third 80 meV lower. That fits one threefold level which the crystal field has split, with a split-off energy of 66 meV, though the levels' orbitals weren't examined. The coupling has the reverse of its sign in p orbitals, so papers often give this energy a minus sign.", "Without the coupling, the conduction edge isn't a threefold level that lies clear of the other bands, so it gets no split-off energy.", "Spins at the valence edge: the band's two branches lie 2.6 meV apart. The edge lies 0.008 Å⁻¹ from Γ, where time reversal makes them meet, and under 1 meV higher than the band there. Near Γ they part by 2αk, with a linear coefficient α of 0.16 eV Å across [0 0 1] and next to nothing along it. The spins turn the opposite way to k as k goes round the point, in Dresselhaus's pattern. Their component along any one axis makes up at most 50% of their squared length, with each direction of k weighted by its splitting squared.", "Spins at the conduction edge: the band's two branches lie within 1 meV of each other. Near Γ they part by 2αk, with a linear coefficient α of 0.09 eV Å across [0 0 1] and next to nothing along it. The spins turn the opposite way to k as k goes round the point, in Dresselhaus's pattern. Their component along any one axis makes up at most 50% of their squared length, with each direction of k weighted by its splitting squared."]}, "run_times": {"this_property": ["r²SCAN+SOC single point with band energies (8 atoms, 5×5×5 k-mesh, with a search for the band edges): 58 s on 16 vCPUs (AMD EPYC)."]}}